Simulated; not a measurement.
{"formula": "Cr(NH3)3Br3", "space_group": "P-1", "property": "magnetic ordering temperature, exchange couplings and magnons", "method": {"name": "r²SCAN+U+rVV10 (U = 1 eV on Cr) fit to collinear orders' energies, with a classical Monte Carlo", "program": "The DFT code and UppASD 6.0.2", "known_error": "On oxides and fluorides with a U it was mostly too low, and came within a quarter of the measured ordering temperature for 7 of 9 in our first test but only 1 of 11 in a second, where it gave 0.1 to 2 times the measured one, and it was far too high for a ferromagnetic iodide."}, "notes": ["These values belong to the calculated collinear order, which may well not be the real one, and another order would have others.", "The couplings are from the energies of collinear orders, with the relaxed crystal held. 19 runs were made, in cells of up to 64 atoms. The k-meshes have 12 to 24 points.", "The model leaves out anisotropy, which can hold a collinear order against a small gain.", "The Curie–Weiss temperature is much rougher than an ordering temperature, and can have the wrong sign where couplings compete.", "A coupling's neighbours are the number of such pairs that an atom of its first site has, on average.", "With the same couplings, quantum spins S would have mean-field and Curie–Weiss temperatures (S + 1)/S times as large as these classical ones.", "With a U the couplings and magnons may still be too strong. Classical spins order too low, which can hide that in the temperature.", "An element's sites are numbered as they come in the structure.", "The remaining notes are on the crystal's structure and ground state.", "In our tests on oxides, the gap in r²SCAN with a U missed measured ones by 0.5 eV on average, and was about as often too wide as too narrow.", "r²SCAN+U+rVV10 can choose the wrong magnetic order, or give one to a crystal that really has none."], "caution": "Some of these results are doubtful; see the notes after them.", "values": {"curie_temperature_K": null, "mean_field_temperature_K": null, "curie_weiss_temperature_K": -0.063, "model_keeps_the_order": false, "magnon_bandwidth_meV": null, "mean_spins_with_what_they_induce_μB": {"Cr1": 3.0, "Cr2": 3.0}, "chief_couplings": [{"pair": "Cr1–Cr1", "distance_Å": 5.85, "neighbours": 2, "J_meV": -0.11}, {"pair": "Cr1–Cr1", "distance_Å": 6.8, "neighbours": 2, "J_meV": -0.25}, {"pair": "Cr1–Cr1", "distance_Å": 8.53, "neighbours": 2, "J_meV": 0.0}, {"pair": "Cr2–Cr2", "distance_Å": 5.85, "neighbours": 2, "J_meV": -0.11}, {"pair": "Cr2–Cr2", "distance_Å": 6.8, "neighbours": 2, "J_meV": -0.26}, {"pair": "Cr2–Cr2", "distance_Å": 8.53, "neighbours": 2, "J_meV": 0.05}, {"pair": "Cr1–Cr2", "distance_Å": 6.47, "neighbours": 2, "J_meV": 0.02}, {"pair": "Cr1–Cr2", "distance_Å": 6.51, "neighbours": 2, "J_meV": 0.04}, {"pair": "Cr1–Cr2", "distance_Å": 6.61, "neighbours": 2, "J_meV": -0.02}, {"pair": "Cr1–Cr2", "distance_Å": 7.13, "neighbours": 2, "J_meV": 0.28}]}, "structure": {"cell": {"a": 5.852, "b": 6.802, "c": 9.905, "alpha": 85.6, "beta": 86.72, "gamma": 84.47}, "sites": [["Cr", "1a", 0, 0, 0], ["Cr", "1h", 0.5, 0.5, 0.5], ["N", "2i", 0.1979, 1.0068, 0.8172], ["N", "2i", 0.2042, 0.755, 0.079], ["N", "2i", 0.2593, 0.3327, 0.4296], ["H", "2i", 0.1311, 0.9342, 0.7446], ["H", "2i", 0.1361, 0.6242, 0.0709], ["H", "2i", 0.1246, 0.3103, 0.4976], ["H", "2i", 0.2285, 0.765, 0.1798], ["H", "2i", 0.2156, 0.1492, 0.7793], ["H", "2i", 0.1884, 0.3934, 0.3427], ["H", "2i", 0.3611, 0.9419, 0.8293], ["H", "2i", 0.3656, 0.7407, 0.0333], ["H", "2i", 0.3312, 0.1949, 0.409], ["Br", "2i", 0.2652, 0.8156, 0.4221], ["Br", "2i", 0.2585, 0.2227, 0.0915], ["Br", "2i", 0.2868, 0.5053, 0.7285]], "relaxed_in": "r²SCAN+U+rVV10 (U = 1 eV on Cr)", "starting_structure": "a measured one from the Crystallography Open Database"}, "ground_state": {"method": "r²SCAN+U+rVV10", "program": "dft", "energy_above_hull_meV_per_atom": 0, "magnetic_order": "ferromagnetic", "kind_of_order_is_decided_in_this_method": false}, "notes_on_the_results": {"notes": ["They are fitted to E = −Σ J e·e over pairs of unit vectors, so a positive J favours parallel spins. There are 10 couplings, out to 8.5 Å, which take in those of longer bonds. The fit misses the energies by 0.00 meV per spin, where those energies span 1.4 meV per spin. One of the orders lies 0.72 meV per spin below the calculated order.", "All of one atom's couplings add up to: Cr1 −0.05, Cr2 +0.02 meV.", "Cooled in UppASD, the model ends in another collinear order, 0.72 meV per spin below this order. In that state the Cr2–Cr2 pairs at 6.80 Å that are parallel in this order have a mean cosine of −1.00, and the Cr1–Cr1 pairs at 6.80 Å that are parallel in this order have a mean cosine of −1.00.", "In a classical Monte Carlo (UppASD) the cooled state orders at 4.0 K, against 5.5 K in mean field. Since that state isn't the collinear order that was calculated, neither of its temperatures is given as a value.", "The remaining notes are on the crystal's structure and ground state.", "The magnetic order is undecided, since the lowest states are too close to rank with confidence.", "The gap depends on the order: in r²SCAN+U+rVV10 and on the same k-points, another state, with opposed spins and no net moment, has a gap that is 0.05 eV wider."]}, "run_times": {"this_property": ["r²SCAN+U+rVV10 single point, 19 runs (spin-polarised): from 10 s (32 atoms, 24 k-points) to 24 s (64 atoms, 16 k-points) on 16 vCPUs (AMD EPYC), summing to 5.3 min.", "UppASD, classical Heisenberg Monte Carlo temperature scan with the model's ground state (2 spins and 14 couplings per cell, supercells of some thousands of spins): 35 s on 16 vCPUs (AMD EPYC).", "Together these used 94 vCPU-minutes."]}}